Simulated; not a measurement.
{"material": "amorphous Si₇₀Al₁₆Zr₁₄ oxynitride with 38% N", "family": "silicate glasses and oxynitrides", "design": {"base": "Si", "second": "Zr", "second_percent": 14, "third": "Al", "third_percent": 16, "fourth": null, "fourth_percent": 0, "nitrogen": 38}, "nominal_atomic_percent": {"Al": 6.12, "N": 23.46, "O": 38.28, "Si": 26.78, "Zr": 5.36}, "method": "One cell of this glass, which learned potentials quenched from the melt and DFT then relaxed. One cell's values scatter about the glass's. Springs kept the hot anions from pairing. So fast a quench leaves more disorder than a real glass has, and the composition may really crystallise or unmix. VASP then calculated the cells in r²SCAN+rVV10 at one k-point, without spin. A cell counts as relaxed if no force is over 0.15 eV/Å. A learned potential proposes how the ions follow a strain or a field, and directions in which it slides are pinned. That can leave one cell's modulus a fifth too high. The moduli are Voigt's averages, an upper bound. Neighbours are counted within 1.32 times the cation's usual distance to its three nearest anions, and their means are over the cations. The mean bond length averages each kind of bond's median. The formation energy is from the elements' crystals and molecules, whose runs had their own cutoff and k-meshes, with no correction. The electrons' responses are plain r²SCAN's. The spectrum is of independent electrons on a finer mesh, with the empty bands raised by HSE06's shift. Tauc's line is fitted where α is 30,000 to 200,000 per cm, and no gap is given where it ends well below the cells' lowest transitions. The index is at 633 nm, from ε∞ in a finite field, with that spectrum's dispersion.", "check_against_measurements": {"summary": "Against measurements on dense films and bulk glasses of oxides and oxynitrides, this method's mean error, and its root-mean-square error in a change, were: density 1% low and 5% (45 cases); Young's modulus 18% low and 21% (29 cases); index 1% high and 3% (34 cases); dielectric constant κ 3% low and 37% (76 cases); Tauc gap 13% low and 23% (31 cases, and 1 with no value). Over amorphous materials of all sorts, they were 1% high and 2% for 50 bond lengths, and 1% high and 13% for 53 coordination numbers. No formation energy or thermal conductivity was compared.", "properties": {"density": {"bar": "met", "least_change_taken_as_resolved": "12%"}, "Young's modulus": {"bar": "missed, with an error in a change of 21% (23% among films), against a bar of 11% and 64% for predicting no change", "least_change_taken_as_resolved": "26%"}, "refractive index": {"bar": "missed, with an error in a change of 4.1% among films, against a bar of 3.5% and 19% for predicting no change", "least_change_taken_as_resolved": "7%"}, "dielectric constant κ": {"bar": "missed, with an error in a change of 37% (45% among films), against a bar of 15% and 90% for predicting no change", "least_change_taken_as_resolved": "45%"}, "Tauc gap": {"bar": "missed, with an error in a change of 23%, against a bar of 9% and 39% for predicting no change", "least_change_taken_as_resolved": "26%"}, "mean bond length": {"bar": "missed, with an error in a change of 2.7% among films, against a bar of 2% and 22% for predicting no change", "least_change_taken_as_resolved": "4%"}, "mean coordination number": {"bar": "missed, with an error in a change of 13% (15% among films), against a bar of 10% and 69% for predicting no change", "least_change_taken_as_resolved": "17%"}}}, "atoms_in_the_cell": {"Al": 7, "N": 23, "O": 38, "Si": 26, "Zr": 5}, "density_g_per_cm3": 3.244, "youngs_modulus_gpa": 143.369, "mean_coordination": 4.184, "mean_bond_length_angstrom": 1.786, "formation_energy_ev_per_atom": -2.29, "static_dielectric_constant": 8.208, "refractive_index": 1.859, "tauc_gap_ev": 4.436, "bulk_modulus_gpa": 103.106, "shear_modulus_gpa": 56.522, "electronic_dielectric_constant": 3.366, "hse06_gap_between_levels_at_gamma_ev": 4.288, "failures": [], "structure_from_the_learned_potential": {"cubic_cell_side_angstrom": 10.586, "positions_angstrom": {"Al": [[4.65, 8.167, 9.956], [3.503, 7.336, 6.995], [0.558, 7.404, 5.848], [9.088, 0.854, 9.167], [4.405, 0.432, 0.178], [8.264, 4.306, 6.095], [9.027, 0.274, 3.024]], "N": [[9.734, 0.981, 7.219], [3.946, 6.899, 3.741], [10.008, 3.718, 5.981], [1.038, 5.979, 4.759], [3.135, 4.085, 4.074], [1.696, 2.277, 6.651], [3.462, 7.9, 1.083], [6.182, 1.0, 7.313], [8.224, 2.569, 9.3], [4.088, 3.119, 1.667], [8.44, 10.558, 4.73], [6.153, 1.244, 4.006], [4.748, 9.457, 3.145], [0.199, 9.208, 5.448], [4.798, 1.907, 9.57], [0.223, 10.479, 2.898], [0.16, 3.26, 8.648], [4.528, 9.878, 9.351], [8.61, 5.398, 4.647], [2.53, 5.495, 1.927], [6.313, 8.188, 0.345], [7.763, 6.393, 2.101], [4.245, 6.883, 8.611]], "O": [[9.907, 3.678, 0.657], [7.462, 4.847, 7.625], [8.929, 8.538, 0.982], [1.551, 2.692, 2.134], [10.476, 0.74, 10.258], [10.084, 8.862, 8.341], [6.096, 4.841, 3.905], [4.911, 4.198, 7.591], [1.229, 5.336, 10.049], [5.272, 5.931, 1.536], [9.199, 5.28, 9.455], [5.51, 0.774, 1.434], [4.353, 4.588, 10.079], [7.845, 7.363, 8.48], [10.534, 6.893, 1.975], [8.898, 8.144, 3.708], [1.749, 7.738, 7.238], [2.603, 4.57, 8.125], [7.832, 3.78, 2.477], [9.805, 6.768, 6.79], [2.916, 10.579, 1.24], [3.748, 0.779, 7.088], [9.331, 1.742, 2.132], [10.357, 4.067, 3.197], [7.215, 2.87, 6.079], [4.174, 8.485, 5.884], [1.512, 8.348, 9.834], [6.463, 8.282, 4.684], [7.879, 10.344, 9.931], [7.468, 10.1, 2.192], [4.785, 2.565, 5.468], [8.374, 8.955, 6.464], [2.168, 0.222, 5.059], [2.158, 8.891, 3.295], [1.642, 10.261, 7.809], [6.764, 5.644, 10.108], [3.345, 5.809, 6.018], [2.371, 2.886, 10.157]], "Si": [[7.572, 9.335, 0.536], [9.038, 7.905, 7.575], [6.19, 1.631, 5.687], [4.125, 5.219, 8.622], [7.578, 5.192, 3.338], [7.937, 8.909, 4.77], [3.304, 9.244, 2.187], [10.277, 4.815, 4.654], [5.941, 0.08, 2.797], [3.881, 6.52, 2.067], [2.217, 0.656, 6.634], [2.651, 3.834, 2.389], [9.546, 10.336, 6.049], [1.546, 3.979, 9.251], [0.042, 2.54, 7.044], [9.369, 3.344, 2.137], [7.804, 5.805, 8.894], [2.758, 5.784, 4.433], [3.975, 3.09, 10.547], [9.072, 7.481, 2.219], [4.81, 8.263, 4.423], [9.446, 3.669, 9.681], [6.586, 6.584, 0.872], [4.81, 0.558, 8.284], [1.141, 9.868, 4.166], [1.149, 8.84, 8.371]], "Zr": [[3.265, 3.616, 6.237], [0.867, 1.022, 1.307], [1.408, 6.847, 0.653], [5.198, 3.154, 3.431], [6.529, 2.856, 8.25]]}}, "structure_relaxed_by_dft": {"cubic_cell_side_angstrom": 10.568, "positions_angstrom": {"Al": [[4.63, 8.151, 9.94], [3.486, 7.324, 6.99], [0.552, 7.395, 5.845], [9.064, 0.855, 9.149], [4.395, 0.439, 0.182], [8.243, 4.306, 6.082], [9.011, 0.271, 3.009]], "N": [[9.707, 0.99, 7.209], [3.945, 6.881, 3.739], [9.99, 3.728, 5.977], [1.03, 5.984, 4.741], [3.112, 4.081, 4.068], [1.686, 2.27, 6.62], [3.471, 7.88, 1.079], [6.189, 0.991, 7.308], [8.211, 2.576, 9.286], [4.073, 3.109, 1.667], [8.43, 10.539, 4.716], [6.159, 1.226, 4.007], [4.738, 9.436, 3.146], [0.196, 9.203, 5.44], [4.81, 1.904, 9.558], [0.229, 10.469, 2.888], [0.162, 3.255, 8.635], [4.514, 9.862, 9.338], [8.589, 5.402, 4.644], [2.535, 5.485, 1.913], [6.301, 8.158, 0.344], [7.757, 6.366, 2.094], [4.236, 6.871, 8.598]], "O": [[9.855, 3.704, 0.664], [7.444, 4.848, 7.601], [8.916, 8.508, 0.969], [1.531, 2.697, 2.124], [10.455, 0.735, 10.231], [10.063, 8.863, 8.333], [6.064, 4.839, 3.922], [4.923, 4.192, 7.573], [1.235, 5.322, 10.028], [5.271, 5.901, 1.534], [9.193, 5.295, 9.423], [5.5, 0.786, 1.441], [4.345, 4.579, 10.059], [7.812, 7.364, 8.471], [10.527, 6.868, 1.987], [8.886, 8.127, 3.697], [1.735, 7.727, 7.238], [2.612, 4.544, 8.102], [7.776, 3.755, 2.498], [9.778, 6.768, 6.786], [2.918, 10.56, 1.245], [3.748, 0.813, 7.083], [9.291, 1.731, 2.105], [10.309, 4.053, 3.197], [7.223, 2.856, 6.08], [4.158, 8.472, 5.88], [1.52, 8.36, 9.836], [6.457, 8.26, 4.682], [7.858, 10.324, 9.909], [7.455, 10.073, 2.18], [4.797, 2.574, 5.431], [8.358, 8.952, 6.458], [2.191, 0.207, 5.041], [2.148, 8.859, 3.282], [1.649, 10.253, 7.797], [6.756, 5.608, 10.089], [3.33, 5.794, 6.02], [2.376, 2.864, 10.132]], "Si": [[7.554, 9.306, 0.529], [9.013, 7.905, 7.574], [6.191, 1.622, 5.685], [4.127, 5.209, 8.6], [7.546, 5.193, 3.349], [7.929, 8.894, 4.762], [3.3, 9.217, 2.184], [10.254, 4.819, 4.649], [5.935, 0.072, 2.797], [3.886, 6.502, 2.067], [2.221, 0.659, 6.615], [2.642, 3.83, 2.387], [9.53, 10.327, 6.036], [1.551, 3.964, 9.23], [0.037, 2.54, 7.029], [9.324, 3.331, 2.136], [7.786, 5.8, 8.872], [2.749, 5.777, 4.43], [3.98, 3.08, 10.531], [9.061, 7.457, 2.214], [4.803, 8.242, 4.421], [9.431, 3.68, 9.662], [6.582, 6.559, 0.867], [4.813, 0.556, 8.274], [1.143, 9.849, 4.153], [1.147, 8.84, 8.369]], "Zr": [[3.266, 3.591, 6.22], [0.881, 1.019, 1.292], [1.411, 6.832, 0.655], [5.237, 3.124, 3.392], [6.522, 2.859, 8.241]]}}, "run_times": ["melt and quench on the learned potential PET-MAD-S 1.6 (with VASP's single points, to correct its pressure), 6 runs (99 to 102 atoms): 3,293 to 5,139 s each on 4 vCPUs (AMD EPYC, Intel Xeon).", "r²SCAN+rVV10 relaxation in VASP, 6 runs (99 to 102 atoms): 301 to 398 s each on 16 vCPUs (AMD EPYC, Intel Xeon).", "r²SCAN response to a field in VASP, 4 runs (99 to 102 atoms): 748 to 1,374 s each on 16 vCPUs (AMD EPYC, Intel Xeon).", "r²SCAN+rVV10 force constants in VASP, 4 runs (99 to 102 atoms): 479 to 676 s each on 16 vCPUs (AMD EPYC).", "r²SCAN+rVV10 elastic constants in VASP, 6 runs (99 to 102 atoms): 554 to 720 s each on 16 vCPUs (AMD EPYC, Intel Xeon).", "HSE06 levels in VASP, 4 runs (99 to 102 atoms): 108 to 188 s each on 16 vCPUs (AMD EPYC, Intel Xeon).", "r²SCAN optical spectrum in VASP, 4 runs (99 to 102 atoms): 346 to 576 s each on 16 vCPUs (AMD EPYC, Intel Xeon)."]}